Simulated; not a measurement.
{"material": "amorphous La₀.₉B₀.₁O₁.₅ on 4H-SiC", "family": "amorphous insulators on GaN and silicon carbide", "design": {"channel": "4H-SiC", "host": "La", "guest": "B", "share": 0.1, "nitrogen": 0}, "what": "one periodic stack of amorphous La₀.₉B₀.₁O₁.₅ and 4H-SiC(0001), with two interfaces", "formula": "La31B3C120H24O63Si120", "method": "Quenched from the melt with the learned potential PET-MAD, and partly relaxed in r²SCAN with the channel's inner planes held. The barriers use this stack's line-up, HSE06 edges for the channel, and dielectric-dependent PBE0 edges for the vibrating glass. The channel is two mirrored halves, whose backs are capped with hydrogen and face each other across a gap.", "check_against_measurements": {"summary": "Barriers for holes were compared with 18 photoemission values from three groups, mostly of simple oxides on GaN. A change of insulator within one group's values was 0.63 eV off, against 1.03 eV for predicting no change, but among the metal oxides alone it was hardly better than predicting no change. Barriers for electrons failed the same check (1.6 eV off, no better than no change), and oxynitrides, the interface's own dipole and the other properties are unchecked.", "properties": {"barrier for holes": {"bar": "missed, with an error in a change of 0.63 eV, where 0.5 was allowed and predicting no change gives 1.03", "least_change_taken_as_resolved": "0.65 eV"}}, "failed": {"barrier for electrons": "an error in a change of 1.63 eV, against a bar of 0.50 and 1.60 for predicting no change"}}, "known_limit": "Against 12 measured cases on GaN and SiC, ten of this method's conduction edges were within about 0.8 eV, as often high as low. MgO's was about 3 eV too low, and that of an oxide of Al and Ti 1.5 eV too high. So a change in the barrier for electrons between insulators was no better than predicting none.", "caveats": ["By our own rule, a cell is partly crystallised if its cations' strongest Bragg peak is over half a perfect crystal's. Glassy ones have 0.15 to 0.4 of it, and some lie between.", "The hybrid's gaps of these glasses can miss those of real films by about 2 eV either way. Silica's is 9.9 eV against a measured 8.9 (Afanas'ev and Stesmans, 2000), and MgO's barriers on GaN are 2.3 eV for holes and 0.1 for electrons, against a measured 1.2 and 2.8 (Supardan and colleagues, 2019)."], "quench_ps": 13.8, "partly_crystallised": false, "strongest_bragg_peak_of_the_cations": 0.402, "barriers_ev": {"electrons": 0.247, "holes": 1.758}, "r2scan_gap_at_one_k_point_ev": 1.697, "largest_force_left_ev_angstrom": 0.14, "structure_from_learned_potential": {"lattice_angstrom": [[9.228, 5.328, 0.0], [-9.228, 5.328, 0.0], [0.0, 0.0, 46.214]], "sites_fractional": [["Si", 0.9937, 0.4941, 0.5944], ["Si", 0.1673, 0.8342, 0.5961], ["Si", 0.9956, 0.9998, 0.5906], ["Si", 0.164, 0.3311, 0.5937], ["Si", 0.3328, 0.6623, 0.5945], ["Si", 0.3311, 0.1666, 0.5947], ["Si", 0.5046, 0.5013, 0.5936], ["Si", 0.6693, 0.8325, 0.5889], ["Si", 0.5016, 0.9932, 0.594], ["Si", 0.6595, 0.3223, 0.5935], ["Si", 0.8355, 0.6688, 0.5943], ["Si", 0.8297, 0.1585, 0.5907], ["C", 0.1646, 0.6645, 0.5818], ["C", 0.3343, 0.999, 0.5815], ["C", 0.1656, 0.1657, 0.5798], ["C", 0.3335, 0.4974, 0.5804], ["C", 0.4976, 0.8274, 0.5792], ["C", 0.4976, 0.331, 0.58], ["C", 0.6692, 0.6652, 0.5789], ["C", 0.8327, 0.9982, 0.576], ["C", 0.6644, 0.1606, 0.5791], ["C", 0.8287, 0.4965, 0.5809], ["C", 0.0023, 0.8338, 0.5803], ["C", 0.9971, 0.3303, 0.5799], ["Si", 0.1663, 0.6666, 0.5396], ["Si", 0.3332, 0.9998, 0.5395], ["Si", 0.167, 0.1669, 0.5386], ["Si", 0.3334, 0.4997, 0.539], ["Si", 0.4988, 0.8322, 0.5383], ["Si", 0.4993, 0.3328, 0.5389], ["Si", 0.6672, 0.6657, 0.5382], ["Si", 0.8334, 0.0, 0.5366], ["Si", 0.6659, 0.1656, 0.5383], ["Si", 0.8323, 0.4994, 0.5392], ["Si", 0.0008, 0.8331, 0.5388], ["Si", 0.9996, 0.3332, 0.5387], ["C", 0.1667, 0.5, 0.525], ["C", 0.3333, 0.8333, 0.525], ["C", 0.1667, 1.0, 0.525], ["C", 0.3333, 0.3333, 0.525], ["C", 0.5, 0.6667, 0.525], ["C", 0.5, 0.1667, 0.525], ["C", 0.6667, 0.5, 0.525], ["C", 0.8333, 0.8333, 0.525], ["C", 0.6667, 1.0, 0.525], ["C", 0.8333, 0.3333, 0.525], ["C", 0.0, 0.6667, 0.525], ["C", 0.0, 0.1667, 0.525], ["Si", 0.1667, 0.5, 0.484], ["Si", 0.3333, 0.8333, 0.484], ["Si", 0.1667, 1.0, 0.484], ["Si", 0.3333, 0.3333, 0.484], ["Si", 0.5, 0.6667, 0.484], ["Si", 0.5, 0.1667, 0.484], ["Si", 0.6667, 0.5, 0.484], ["Si", 0.8333, 0.8333, 0.484], ["Si", 0.6667, 1.0, 0.484], ["Si", 0.8333, 0.3333, 0.484], ["Si", 0.0, 0.6667, 0.484], ["Si", 0.0, 0.1667, 0.484], ["C", 0.1667, 0.6667, 0.4704], ["C", 0.3333, 0.0, 0.4704], ["C", 0.1667, 0.1667, 0.4704], ["C", 0.3333, 0.5, 0.4704], ["C", 0.5, 0.8333, 0.4704], ["C", 0.5, 0.3333, 0.4704], ["C", 0.6667, 0.6667, 0.4704], ["C", 0.8333, 0.0, 0.4704], ["C", 0.6667, 0.1667, 0.4704], ["C", 0.8333, 0.5, 0.4704], ["C", 0.0, 0.8333, 0.4704], ["C", 0.0, 0.3333, 0.4704], ["Si", 0.1667, 0.6667, 0.4295], ["Si", 0.3333, 0.0, 0.4295], ["Si", 0.1667, 0.1667, 0.4295], ["Si", 0.3333, 0.5, 0.4295], ["Si", 0.5, 0.8333, 0.4295], ["Si", 0.5, 0.3333, 0.4295], ["Si", 0.6667, 0.6667, 0.4295], ["Si", 0.8333, 0.0, 0.4295], ["Si", 0.6667, 0.1667, 0.4295], ["Si", 0.8333, 0.5, 0.4295], ["Si", 0.0, 0.8333, 0.4295], ["Si", 0.0, 0.3333, 0.4295], ["C", 1.0, 0.5, 0.416], ["C", 0.1667, 0.8333, 0.416], ["C", 0.0, 0.0, 0.416], ["C", 0.1667, 0.3333, 0.416], ["C", 0.3333, 0.6667, 0.416], ["C", 0.3333, 0.1667, 0.416], ["C", 0.5, 0.5, 0.416], ["C", 0.6667, 0.8333, 0.416], ["C", 0.5, 1.0, 0.416], ["C", 0.6667, 0.3333, 0.416], ["C", 0.8333, 0.6667, 0.416], ["C", 0.8333, 0.1667, 0.416], ["Si", 1.0, 0.5, 0.3751], ["Si", 0.1667, 0.8333, 0.3751], ["Si", 0.0, 0.0, 0.3751], ["Si", 0.1667, 0.3333, 0.3751], ["Si", 0.3333, 0.6667, 0.3751], ["Si", 0.3333, 0.1667, 0.3751], ["Si", 0.5, 0.5, 0.3751], ["Si", 0.6667, 0.8333, 0.3751], ["Si", 0.5, 1.0, 0.3751], ["Si", 0.6667, 0.3333, 0.3751], ["Si", 0.8333, 0.6667, 0.3751], ["Si", 0.8333, 0.1667, 0.3751], ["C", 0.1667, 0.6667, 0.3614], ["C", 0.3333, 0.0, 0.3614], ["C", 0.1667, 0.1667, 0.3614], ["C", 0.3333, 0.5, 0.3614], ["C", 0.5, 0.8333, 0.3614], ["C", 0.5, 0.3333, 0.3614], ["C", 0.6667, 0.6667, 0.3614], ["C", 0.8333, 0.0, 0.3614], ["C", 0.6667, 0.1667, 0.3614], ["C", 0.8333, 0.5, 0.3614], ["C", 0.0, 0.8333, 0.3614], ["C", 0.0, 0.3333, 0.3614], ["H", 0.1667, 0.6667, 0.3383], ["H", 0.3333, 0.0, 0.3383], ["H", 0.1667, 0.1667, 0.3383], ["H", 0.3333, 0.5, 0.3383], ["H", 0.5, 0.8333, 0.3383], ["H", 0.5, 0.3333, 0.3383], ["H", 0.6667, 0.6667, 0.3383], ["H", 0.8333, 0.0, 0.3383], ["H", 0.6667, 0.1667, 0.3383], ["H", 0.8333, 0.5, 0.3383], ["H", 0.0, 0.8333, 0.3383], ["H", 0.0, 0.3333, 0.3383], ["Si", 0.0015, 0.5004, 0.0042], ["Si", 0.166, 0.8297, 0.9994], ["Si", 0.0014, 0.001, 0.9983], ["Si", 0.1692, 0.3353, 0.9981], ["Si", 0.3337, 0.6643, 0.9992], ["Si", 0.3393, 0.175, 0.9993], ["Si", 0.5088, 0.5072, 0.0009], ["Si", 0.6675, 0.8369, 0.9982], ["Si", 0.4993, 0.0004, 0.999], ["Si", 0.6717, 0.3391, 0.0005], ["Si", 0.8385, 0.6682, 0.0001], ["Si", 0.8303, 0.1681, 0.9992], ["C", 0.1701, 0.6678, 0.0143], ["C", 0.3327, 0.0016, 0.0123], ["C", 0.1683, 0.1685, 0.0124], ["C", 0.3353, 0.4999, 0.0132], ["C", 0.4999, 0.8337, 0.0128], ["C", 0.5044, 0.3375, 0.014], ["C", 0.6738, 0.6739, 0.0137], ["C", 0.8348, 0.0025, 0.0125], ["C", 0.6652, 0.1677, 0.0135], ["C", 0.8357, 0.5027, 0.0151], ["C", 0.0031, 0.8358, 0.0133], ["C", 0.0013, 0.3319, 0.0134], ["Si", 0.1673, 0.6669, 0.0549], ["Si", 0.3331, 0.0004, 0.0538], ["Si", 0.1668, 0.167, 0.0538], ["Si", 0.3334, 0.4997, 0.0541], ["Si", 0.5002, 0.8333, 0.0539], ["Si", 0.5005, 0.3337, 0.0545], ["Si", 0.6682, 0.6685, 0.0543], ["Si", 0.8334, 0.0001, 0.0537], ["Si", 0.666, 0.1663, 0.0542], ["Si", 0.8336, 0.5005, 0.0553], ["Si", 0.0006, 0.8342, 0.0542], ["Si", 0.0003, 0.3329, 0.0545], ["C", 0.1667, 0.5, 0.068], ["C", 0.3333, 0.8333, 0.068], ["C", 0.1667, 1.0, 0.068], ["C", 0.3333, 0.3333, 0.068], ["C", 0.5, 0.6667, 0.068], ["C", 0.5, 0.1667, 0.068], ["C", 0.6667, 0.5, 0.068], ["C", 0.8333, 0.8333, 0.068], ["C", 0.6667, 1.0, 0.068], ["C", 0.8333, 0.3333, 0.068], ["C", 0.0, 0.6667, 0.068], ["C", 0.0, 0.1667, 0.068], ["Si", 0.1667, 0.5, 0.109], ["Si", 0.3333, 0.8333, 0.109], ["Si", 0.1667, 1.0, 0.109], ["Si", 0.3333, 0.3333, 0.109], ["Si", 0.5, 0.6667, 0.109], ["Si", 0.5, 0.1667, 0.109], ["Si", 0.6667, 0.5, 0.109], ["Si", 0.8333, 0.8333, 0.109], ["Si", 0.6667, 1.0, 0.109], ["Si", 0.8333, 0.3333, 0.109], ["Si", 0.0, 0.6667, 0.109], ["Si", 0.0, 0.1667, 0.109], ["C", 0.1667, 0.6667, 0.1226], ["C", 0.3333, 0.0, 0.1226], ["C", 0.1667, 0.1667, 0.1226], ["C", 0.3333, 0.5, 0.1226], ["C", 0.5, 0.8333, 0.1226], ["C", 0.5, 0.3333, 0.1226], ["C", 0.6667, 0.6667, 0.1226], ["C", 0.8333, 0.0, 0.1226], ["C", 0.6667, 0.1667, 0.1226], ["C", 0.8333, 0.5, 0.1226], ["C", 0.0, 0.8333, 0.1226], ["C", 0.0, 0.3333, 0.1226], ["Si", 0.1667, 0.6667, 0.1635], ["Si", 0.3333, 0.0, 0.1635], ["Si", 0.1667, 0.1667, 0.1635], ["Si", 0.3333, 0.5, 0.1635], ["Si", 0.5, 0.8333, 0.1635], ["Si", 0.5, 0.3333, 0.1635], ["Si", 0.6667, 0.6667, 0.1635], ["Si", 0.8333, 0.0, 0.1635], ["Si", 0.6667, 0.1667, 0.1635], ["Si", 0.8333, 0.5, 0.1635], ["Si", 0.0, 0.8333, 0.1635], ["Si", 0.0, 0.3333, 0.1635], ["C", 1.0, 0.5, 0.177], ["C", 0.1667, 0.8333, 0.177], ["C", 0.0, 0.0, 0.177], ["C", 0.1667, 0.3333, 0.177], ["C", 0.3333, 0.6667, 0.177], ["C", 0.3333, 0.1667, 0.177], ["C", 0.5, 0.5, 0.177], ["C", 0.6667, 0.8333, 0.177], ["C", 0.5, 1.0, 0.177], ["C", 0.6667, 0.3333, 0.177], ["C", 0.8333, 0.6667, 0.177], ["C", 0.8333, 0.1667, 0.177], ["Si", 1.0, 0.5, 0.2179], ["Si", 0.1667, 0.8333, 0.2179], ["Si", 0.0, 0.0, 0.2179], ["Si", 0.1667, 0.3333, 0.2179], ["Si", 0.3333, 0.6667, 0.2179], ["Si", 0.3333, 0.1667, 0.2179], ["Si", 0.5, 0.5, 0.2179], ["Si", 0.6667, 0.8333, 0.2179], ["Si", 0.5, 1.0, 0.2179], ["Si", 0.6667, 0.3333, 0.2179], ["Si", 0.8333, 0.6667, 0.2179], ["Si", 0.8333, 0.1667, 0.2179], ["C", 0.1667, 0.6667, 0.2316], ["C", 0.3333, 0.0, 0.2316], ["C", 0.1667, 0.1667, 0.2316], ["C", 0.3333, 0.5, 0.2316], ["C", 0.5, 0.8333, 0.2316], ["C", 0.5, 0.3333, 0.2316], ["C", 0.6667, 0.6667, 0.2316], ["C", 0.8333, 0.0, 0.2316], ["C", 0.6667, 0.1667, 0.2316], ["C", 0.8333, 0.5, 0.2316], ["C", 0.0, 0.8333, 0.2316], ["C", 0.0, 0.3333, 0.2316], ["H", 0.1667, 0.6667, 0.2547], ["H", 0.3333, 0.0, 0.2547], ["H", 0.1667, 0.1667, 0.2547], ["H", 0.3333, 0.5, 0.2547], ["H", 0.5, 0.8333, 0.2547], ["H", 0.5, 0.3333, 0.2547], ["H", 0.6667, 0.6667, 0.2547], ["H", 0.8333, 0.0, 0.2547], ["H", 0.6667, 0.1667, 0.2547], ["H", 0.8333, 0.5, 0.2547], ["H", 0.0, 0.8333, 0.2547], ["H", 0.0, 0.3333, 0.2547], ["La", 0.4506, 0.8035, 0.9284], ["La", 0.5378, 0.7854, 0.6643], ["O", 0.889, 0.3943, 0.6864], ["O", 0.3067, 0.6421, 0.8263], ["O", 0.6587, 0.3398, 0.846], ["O", 0.1207, 0.1485, 0.6833], ["O", 0.5198, 0.3099, 0.6865], ["La", 0.4064, 0.2254, 0.8581], ["O", 0.0001, 0.9964, 0.9627], ["O", 0.5135, 0.3196, 0.9036], ["O", 0.8246, 0.0494, 0.8878], ["O", 0.494, 0.9989, 0.9636], ["O", 0.4134, 0.9887, 0.9062], ["O", 0.7786, 0.8483, 0.7643], ["O", 0.2028, 0.0024, 0.7036], ["O", 0.6416, 0.294, 0.6284], ["O", 0.8847, 0.7907, 0.8522], ["O", 0.51, 0.1219, 0.7155], ["La", 0.0038, 0.8847, 0.666], ["La", 0.2953, 0.4847, 0.7329], ["O", 0.8722, 0.621, 0.903], ["La", 0.7375, 0.0299, 0.783], ["La", 0.0714, 0.4884, 0.7999], ["O", 0.6241, 0.0394, 0.8244], ["O", 0.2151, 0.3919, 0.7818], ["La", 0.1544, 0.6339, 0.664], ["O", 0.3217, 0.6552, 0.9642], ["La", 0.0022, 0.0433, 0.86], ["O", 0.4126, 0.2795, 0.8057], ["O", 0.1765, 0.2708, 0.895], ["O", 0.5583, 0.6538, 0.907], ["O", 0.1624, 0.6055, 0.746], ["O", 0.2297, 0.2148, 0.7299], ["La", 0.4459, 0.5434, 0.806], ["La", 0.3538, 0.8851, 0.8134], ["O", 0.3246, 0.1719, 0.6303], ["O", 0.8426, 0.5956, 0.7652], ["O", 0.9764, 0.0417, 0.8082], ["La", 0.6213, 0.2025, 0.93], ["La", 0.1973, 0.1526, 0.7816], ["O", 0.352, 0.1935, 0.9638], ["O", 0.8136, 0.973, 0.667], ["La", 0.9117, 0.4766, 0.7332], ["O", 0.9816, 0.4817, 0.63], ["La", 0.3495, 0.3792, 0.662], ["La", 0.9732, 0.1716, 0.9291], ["La", 0.6787, 0.5664, 0.8674], ["O", 0.5217, 0.5149, 0.6289], ["La", 0.7526, 0.479, 0.6601], ["La", 0.9721, 0.2538, 0.6659], ["La", 0.2232, 0.4863, 0.8703], ["O", 0.3602, 0.8283, 0.6862], ["La", 0.0814, 0.7666, 0.8709], ["O", 0.0367, 0.9361, 0.9035], ["La", 0.9174, 0.7818, 0.8004], ["O", 0.2195, 0.9392, 0.7777], ["O", 0.1651, 0.3344, 0.9627], ["O", 0.5108, 0.6079, 0.6955], ["O", 0.6976, 0.855, 0.6241], ["O", 0.8422, 0.3116, 0.7773], ["La", 0.9808, 0.5451, 0.9366], ["O", 0.067, 0.6877, 0.8227], ["La", 0.6558, 0.3773, 0.791], ["O", 0.8211, 0.1204, 0.6261], ["O", 0.6426, 0.3714, 0.7323], ["O", 0.1576, 0.3295, 0.629], ["B", 0.8206, 0.9851, 0.6359], ["O", 0.529, 0.5236, 0.9665], ["O", 0.219, 0.9963, 0.8467], ["O", 0.9035, 0.6752, 0.6954], ["O", 0.3376, 0.6607, 0.6305], ["O", 0.4188, 0.4552, 0.8545], ["O", 0.8467, 0.6826, 0.6298], ["O", 0.8245, 0.1771, 0.9643], ["O", 0.1669, 0.8404, 0.6325], ["O", 0.6922, 0.3591, 0.9658], ["La", 0.4221, 0.0682, 0.6625], ["La", 0.3924, 0.4119, 0.9299], ["O", 0.6817, 0.5829, 0.8152], ["O", 0.1833, 0.6415, 0.9023], ["O", 0.8668, 0.3237, 0.9101], ["La", 0.3195, 0.8908, 0.7365], ["B", 0.5561, 0.2668, 0.7128], ["B", 0.1858, 0.1228, 0.7067], ["O", 0.1933, 0.4579, 0.6849], ["O", 0.1583, 0.8085, 0.9642], ["O", 0.501, 0.5369, 0.758], ["O", 0.481, 0.8998, 0.7716], ["La", 0.7992, 0.7777, 0.9304], ["O", 0.6645, 0.8417, 0.9627], ["O", 0.9622, 0.0007, 0.6259], ["O", 0.0153, 0.3473, 0.8433], ["La", 0.2295, 0.9971, 0.9335], ["La", 0.781, 0.216, 0.8601], ["La", 0.7041, 0.6618, 0.7322], ["O", 0.5085, 0.9775, 0.6291], ["O", 0.8531, 0.6619, 0.9651]]}, "structure_after_r2scan": {"lattice_angstrom": [[9.228, 5.328, 0.0], [-9.228, 5.328, 0.0], [0.0, 0.0, 46.214]], "sites_fractional": [["Si", 0.9915, 0.4924, 0.5944], ["Si", 0.1653, 0.8351, 0.5959], ["Si", 0.9933, 0.9987, 0.5905], ["Si", 0.1614, 0.33, 0.5933], ["Si", 0.3312, 0.6614, 0.5946], ["Si", 0.3293, 0.1674, 0.5941], ["Si", 0.5037, 0.4998, 0.5934], ["Si", 0.6667, 0.8313, 0.5891], ["Si", 0.4995, 0.9935, 0.5939], ["Si", 0.6577, 0.3215, 0.5931], ["Si", 0.834, 0.6679, 0.594], ["Si", 0.8277, 0.1578, 0.5904], ["C", 0.163, 0.6642, 0.5821], ["C", 0.3327, 0.9991, 0.5813], ["C", 0.1629, 0.1646, 0.5795], ["C", 0.3322, 0.4967, 0.5805], ["C", 0.4958, 0.8272, 0.5793], ["C", 0.4966, 0.3305, 0.5795], ["C", 0.6677, 0.6648, 0.5788], ["C", 0.8304, 0.9969, 0.5759], ["C", 0.6629, 0.1601, 0.5789], ["C", 0.8274, 0.4957, 0.5807], ["C", 0.0004, 0.8333, 0.5801], ["C", 0.9952, 0.3295, 0.5795], ["Si", 0.166, 0.6665, 0.5398], ["Si", 0.3331, 0.9998, 0.5395], ["Si", 0.1664, 0.1665, 0.5386], ["Si", 0.3333, 0.4995, 0.5391], ["Si", 0.4985, 0.832, 0.5385], ["Si", 0.4992, 0.3328, 0.5388], ["Si", 0.6669, 0.6657, 0.5383], ["Si", 0.8331, 0.9998, 0.5367], ["Si", 0.6656, 0.1654, 0.5383], ["Si", 0.832, 0.4992, 0.5393], ["Si", 0.0005, 0.8331, 0.5388], ["Si", 0.9992, 0.3329, 0.5386], ["C", 0.1667, 0.5, 0.525], ["C", 0.3333, 0.8333, 0.525], ["C", 0.1667, 1.0, 0.525], ["C", 0.3333, 0.3333, 0.525], ["C", 0.5, 0.6667, 0.525], ["C", 0.5, 0.1667, 0.525], ["C", 0.6667, 0.5, 0.525], ["C", 0.8333, 0.8333, 0.525], ["C", 0.6667, 1.0, 0.525], ["C", 0.8333, 0.3333, 0.525], ["C", 0.0, 0.6667, 0.525], ["C", 0.0, 0.1667, 0.525], ["Si", 0.1667, 0.5, 0.484], ["Si", 0.3333, 0.8333, 0.484], ["Si", 0.1667, 1.0, 0.484], ["Si", 0.3333, 0.3333, 0.484], ["Si", 0.5, 0.6667, 0.484], ["Si", 0.5, 0.1667, 0.484], ["Si", 0.6667, 0.5, 0.484], ["Si", 0.8333, 0.8333, 0.484], ["Si", 0.6667, 1.0, 0.484], ["Si", 0.8333, 0.3333, 0.484], ["Si", 0.0, 0.6667, 0.484], ["Si", 0.0, 0.1667, 0.484], ["C", 0.1667, 0.6667, 0.4704], ["C", 0.3333, 0.0, 0.4704], ["C", 0.1667, 0.1667, 0.4704], ["C", 0.3333, 0.5, 0.4704], ["C", 0.5, 0.8333, 0.4704], ["C", 0.5, 0.3333, 0.4704], ["C", 0.6667, 0.6667, 0.4704], ["C", 0.8333, 0.0, 0.4704], ["C", 0.6667, 0.1667, 0.4704], ["C", 0.8333, 0.5, 0.4704], ["C", 0.0, 0.8333, 0.4704], ["C", 0.0, 0.3333, 0.4704], ["Si", 0.1667, 0.6667, 0.4295], ["Si", 0.3333, 0.0, 0.4295], ["Si", 0.1667, 0.1667, 0.4295], ["Si", 0.3333, 0.5, 0.4295], ["Si", 0.5, 0.8333, 0.4295], ["Si", 0.5, 0.3333, 0.4295], ["Si", 0.6667, 0.6667, 0.4295], ["Si", 0.8333, 0.0, 0.4295], ["Si", 0.6667, 0.1667, 0.4295], ["Si", 0.8333, 0.5, 0.4295], ["Si", 0.0, 0.8333, 0.4295], ["Si", 0.0, 0.3333, 0.4295], ["C", 1.0, 0.5, 0.416], ["C", 0.1667, 0.8333, 0.416], ["C", 0.0, 0.0, 0.416], ["C", 0.1667, 0.3333, 0.416], ["C", 0.3333, 0.6667, 0.416], ["C", 0.3333, 0.1667, 0.416], ["C", 0.5, 0.5, 0.416], ["C", 0.6667, 0.8333, 0.416], ["C", 0.5, 1.0, 0.416], ["C", 0.6667, 0.3333, 0.416], ["C", 0.8333, 0.6667, 0.416], ["C", 0.8333, 0.1667, 0.416], ["Si", 1.0, 0.5, 0.3751], ["Si", 0.1667, 0.8333, 0.3751], ["Si", 0.0, 0.0, 0.3751], ["Si", 0.1667, 0.3333, 0.3751], ["Si", 0.3333, 0.6667, 0.3751], ["Si", 0.3333, 0.1667, 0.3751], ["Si", 0.5, 0.5, 0.3751], ["Si", 0.6667, 0.8333, 0.3751], ["Si", 0.5, 1.0, 0.3751], ["Si", 0.6667, 0.3333, 0.3751], ["Si", 0.8333, 0.6667, 0.3751], ["Si", 0.8333, 0.1667, 0.3751], ["C", 0.1667, 0.6667, 0.3614], ["C", 0.3333, 0.0, 0.3614], ["C", 0.1667, 0.1667, 0.3614], ["C", 0.3333, 0.5, 0.3614], ["C", 0.5, 0.8333, 0.3614], ["C", 0.5, 0.3333, 0.3614], ["C", 0.6667, 0.6667, 0.3614], ["C", 0.8333, 0.0, 0.3614], ["C", 0.6667, 0.1667, 0.3614], ["C", 0.8333, 0.5, 0.3614], ["C", 0.0, 0.8333, 0.3614], ["C", 0.0, 0.3333, 0.3614], ["H", 0.1667, 0.6667, 0.3383], ["H", 0.3333, 0.0, 0.3383], ["H", 0.1667, 0.1667, 0.3383], ["H", 0.3333, 0.5, 0.3383], ["H", 0.5, 0.8333, 0.3383], ["H", 0.5, 0.3333, 0.3383], ["H", 0.6667, 0.6667, 0.3383], ["H", 0.8333, 0.0, 0.3383], ["H", 0.6667, 0.1667, 0.3383], ["H", 0.8333, 0.5, 0.3383], ["H", 0.0, 0.8333, 0.3383], ["H", 0.0, 0.3333, 0.3383], ["Si", 0.0024, 0.5011, 0.0094], ["Si", 0.1666, 0.8326, 0.999], ["Si", 0.9995, 0.0023, 0.999], ["Si", 0.1679, 0.3337, 0.9983], ["Si", 0.3345, 0.6625, 0.9991], ["Si", 0.3385, 0.174, 0.9988], ["Si", 0.5095, 0.5067, 0.9998], ["Si", 0.6669, 0.8389, 0.9988], ["Si", 0.499, 0.0003, 0.9986], ["Si", 0.6712, 0.3379, 0.0003], ["Si", 0.8383, 0.6719, 0.9998], ["Si", 0.8296, 0.169, 0.9998], ["C", 0.1703, 0.6686, 0.0138], ["C", 0.333, 0.0019, 0.0123], ["C", 0.1683, 0.1685, 0.0126], ["C", 0.3357, 0.4987, 0.0129], ["C", 0.4983, 0.8333, 0.0128], ["C", 0.5045, 0.3374, 0.0135], ["C", 0.6726, 0.6737, 0.0134], ["C", 0.8341, 0.004, 0.0131], ["C", 0.6645, 0.1676, 0.0136], ["C", 0.8362, 0.5041, 0.0146], ["C", 0.0031, 0.8367, 0.0132], ["C", 0.0014, 0.3332, 0.0138], ["Si", 0.1682, 0.6679, 0.0554], ["Si", 0.333, 0.0008, 0.0536], ["Si", 0.1674, 0.167, 0.0537], ["Si", 0.3342, 0.4994, 0.0539], ["Si", 0.5, 0.8332, 0.0538], ["Si", 0.5001, 0.3333, 0.0542], ["Si", 0.6679, 0.6688, 0.0541], ["Si", 0.8329, 0.0001, 0.0539], ["Si", 0.665, 0.1657, 0.0542], ["Si", 0.8329, 0.5006, 0.0557], ["Si", 0.0006, 0.8348, 0.054], ["Si", 0.0004, 0.3322, 0.0553], ["C", 0.1667, 0.5, 0.068], ["C", 0.3333, 0.8333, 0.068], ["C", 0.1667, 1.0, 0.068], ["C", 0.3333, 0.3333, 0.068], ["C", 0.5, 0.6667, 0.068], ["C", 0.5, 0.1667, 0.068], ["C", 0.6667, 0.5, 0.068], ["C", 0.8333, 0.8333, 0.068], ["C", 0.6667, 1.0, 0.068], ["C", 0.8333, 0.3333, 0.068], ["C", 0.0, 0.6667, 0.068], ["C", 0.0, 0.1667, 0.068], ["Si", 0.1667, 0.5, 0.109], ["Si", 0.3333, 0.8333, 0.109], ["Si", 0.1667, 1.0, 0.109], ["Si", 0.3333, 0.3333, 0.109], ["Si", 0.5, 0.6667, 0.109], ["Si", 0.5, 0.1667, 0.109], ["Si", 0.6667, 0.5, 0.109], ["Si", 0.8333, 0.8333, 0.109], ["Si", 0.6667, 1.0, 0.109], ["Si", 0.8333, 0.3333, 0.109], ["Si", 0.0, 0.6667, 0.109], ["Si", 0.0, 0.1667, 0.109], ["C", 0.1667, 0.6667, 0.1226], ["C", 0.3333, 0.0, 0.1226], ["C", 0.1667, 0.1667, 0.1226], ["C", 0.3333, 0.5, 0.1226], ["C", 0.5, 0.8333, 0.1226], ["C", 0.5, 0.3333, 0.1226], ["C", 0.6667, 0.6667, 0.1226], ["C", 0.8333, 0.0, 0.1226], ["C", 0.6667, 0.1667, 0.1226], ["C", 0.8333, 0.5, 0.1226], ["C", 0.0, 0.8333, 0.1226], ["C", 0.0, 0.3333, 0.1226], ["Si", 0.1667, 0.6667, 0.1635], ["Si", 0.3333, 0.0, 0.1635], ["Si", 0.1667, 0.1667, 0.1635], ["Si", 0.3333, 0.5, 0.1635], ["Si", 0.5, 0.8333, 0.1635], ["Si", 0.5, 0.3333, 0.1635], ["Si", 0.6667, 0.6667, 0.1635], ["Si", 0.8333, 0.0, 0.1635], ["Si", 0.6667, 0.1667, 0.1635], ["Si", 0.8333, 0.5, 0.1635], ["Si", 0.0, 0.8333, 0.1635], ["Si", 0.0, 0.3333, 0.1635], ["C", 1.0, 0.5, 0.177], ["C", 0.1667, 0.8333, 0.177], ["C", 0.0, 0.0, 0.177], ["C", 0.1667, 0.3333, 0.177], ["C", 0.3333, 0.6667, 0.177], ["C", 0.3333, 0.1667, 0.177], ["C", 0.5, 0.5, 0.177], ["C", 0.6667, 0.8333, 0.177], ["C", 0.5, 1.0, 0.177], ["C", 0.6667, 0.3333, 0.177], ["C", 0.8333, 0.6667, 0.177], ["C", 0.8333, 0.1667, 0.177], ["Si", 1.0, 0.5, 0.2179], ["Si", 0.1667, 0.8333, 0.2179], ["Si", 0.0, 0.0, 0.2179], ["Si", 0.1667, 0.3333, 0.2179], ["Si", 0.3333, 0.6667, 0.2179], ["Si", 0.3333, 0.1667, 0.2179], ["Si", 0.5, 0.5, 0.2179], ["Si", 0.6667, 0.8333, 0.2179], ["Si", 0.5, 1.0, 0.2179], ["Si", 0.6667, 0.3333, 0.2179], ["Si", 0.8333, 0.6667, 0.2179], ["Si", 0.8333, 0.1667, 0.2179], ["C", 0.1667, 0.6667, 0.2316], ["C", 0.3333, 0.0, 0.2316], ["C", 0.1667, 0.1667, 0.2316], ["C", 0.3333, 0.5, 0.2316], ["C", 0.5, 0.8333, 0.2316], ["C", 0.5, 0.3333, 0.2316], ["C", 0.6667, 0.6667, 0.2316], ["C", 0.8333, 0.0, 0.2316], ["C", 0.6667, 0.1667, 0.2316], ["C", 0.8333, 0.5, 0.2316], ["C", 0.0, 0.8333, 0.2316], ["C", 0.0, 0.3333, 0.2316], ["H", 0.1667, 0.6667, 0.2547], ["H", 0.3333, 0.0, 0.2547], ["H", 0.1667, 0.1667, 0.2547], ["H", 0.3333, 0.5, 0.2547], ["H", 0.5, 0.8333, 0.2547], ["H", 0.5, 0.3333, 0.2547], ["H", 0.6667, 0.6667, 0.2547], ["H", 0.8333, 0.0, 0.2547], ["H", 0.6667, 0.1667, 0.2547], ["H", 0.8333, 0.5, 0.2547], ["H", 0.0, 0.8333, 0.2547], ["H", 0.0, 0.3333, 0.2547], ["La", 0.4089, 0.8028, 0.9275], ["La", 0.5314, 0.7971, 0.6643], ["O", 0.8648, 0.3815, 0.6866], ["O", 0.2824, 0.6472, 0.8258], ["O", 0.632, 0.3421, 0.8454], ["O", 0.1202, 0.1541, 0.6814], ["O", 0.5038, 0.3115, 0.6859], ["La", 0.3765, 0.2269, 0.8586], ["O", 0.9944, 0.9989, 0.9635], ["O", 0.4912, 0.3334, 0.9032], ["O", 0.797, 0.0531, 0.8871], ["O", 0.4948, 0.9997, 0.9632], ["O", 0.3769, 0.9945, 0.9056], ["O", 0.752, 0.8473, 0.7631], ["O", 0.1801, 0.9978, 0.7049], ["O", 0.6393, 0.293, 0.6279], ["O", 0.8577, 0.791, 0.8519], ["O", 0.4902, 0.122, 0.7149], ["La", 0.9912, 0.8826, 0.6662], ["La", 0.2756, 0.4839, 0.7324], ["O", 0.8489, 0.6157, 0.9021], ["La", 0.7193, 0.0338, 0.7827], ["La", 0.046, 0.4885, 0.7999], ["O", 0.6008, 0.0449, 0.824], ["O", 0.1915, 0.394, 0.7813], ["La", 0.1458, 0.6386, 0.663], ["O", 0.3185, 0.6461, 0.9642], ["La", 0.9703, 0.042, 0.8592], ["O", 0.3875, 0.2725, 0.8055], ["O", 0.1553, 0.2704, 0.8951], ["O", 0.5162, 0.6561, 0.9076], ["O", 0.1481, 0.6112, 0.7439], ["O", 0.201, 0.2105, 0.7303], ["La", 0.423, 0.5484, 0.8047], ["La", 0.343, 0.8942, 0.813], ["O", 0.3217, 0.1758, 0.6295], ["O", 0.8245, 0.5954, 0.7651], ["O", 0.9462, 0.0408, 0.8072], ["La", 0.5814, 0.204, 0.9302], ["La", 0.1734, 0.1516, 0.7816], ["O", 0.3493, 0.189, 0.9631], ["O", 0.8092, 0.9741, 0.667], ["La", 0.8957, 0.4794, 0.7319], ["O", 0.9776, 0.4776, 0.6299], ["La", 0.3428, 0.3878, 0.6612], ["La", 0.9472, 0.1572, 0.9286], ["La", 0.6541, 0.5632, 0.8657], ["O", 0.5229, 0.5102, 0.6287], ["La", 0.739, 0.4766, 0.6595], ["La", 0.9636, 0.2555, 0.6651], ["La", 0.2027, 0.4893, 0.8698], ["O", 0.3486, 0.8339, 0.6855], ["La", 0.0554, 0.7669, 0.8703], ["O", 0.9915, 0.9363, 0.905], ["La", 0.8929, 0.7811, 0.8002], ["O", 0.2026, 0.941, 0.778], ["O", 0.1544, 0.3279, 0.963], ["O", 0.497, 0.6133, 0.6949], ["O", 0.693, 0.8535, 0.6244], ["O", 0.8198, 0.3087, 0.7764], ["La", 0.9407, 0.5302, 0.9354], ["O", 0.0256, 0.6757, 0.824], ["La", 0.6316, 0.3774, 0.7901], ["O", 0.817, 0.1188, 0.6257], ["O", 0.6256, 0.3717, 0.7316], ["O", 0.1517, 0.3286, 0.6285], ["B", 0.8163, 0.9843, 0.6358], ["O", 0.5317, 0.5217, 0.9652], ["O", 0.1832, 0.0003, 0.8478], ["O", 0.8876, 0.6703, 0.6946], ["O", 0.3357, 0.6593, 0.6307], ["O", 0.3941, 0.4584, 0.8529], ["O", 0.8462, 0.6804, 0.6295], ["O", 0.83, 0.1886, 0.9653], ["O", 0.1638, 0.8447, 0.6322], ["O", 0.6978, 0.3628, 0.9658], ["La", 0.4094, 0.0696, 0.6615], ["La", 0.3666, 0.4227, 0.931], ["O", 0.6571, 0.5846, 0.8143], ["O", 0.1606, 0.6412, 0.9026], ["O", 0.8254, 0.3172, 0.9096], ["La", 0.3002, 0.8909, 0.7362], ["B", 0.539, 0.2673, 0.7122], ["B", 0.1691, 0.1226, 0.7066], ["O", 0.1779, 0.4586, 0.6846], ["O", 0.162, 0.8122, 0.9637], ["O", 0.4798, 0.5252, 0.7574], ["O", 0.4617, 0.8996, 0.7716], ["La", 0.7584, 0.7593, 0.9308], ["O", 0.6644, 0.8478, 0.9635], ["O", 0.9573, 0.9984, 0.6257], ["O", 0.9931, 0.3482, 0.843], ["La", 0.1876, 0.9944, 0.9337], ["La", 0.757, 0.2208, 0.8601], ["La", 0.6826, 0.658, 0.7317], ["O", 0.503, 0.9786, 0.6292], ["O", 0.8505, 0.6666, 0.9647]]}, "definitions": "The barrier for holes is the channel's valence edge less the insulator's, and that for electrons is the insulator's conduction edge less the channel's. By our own rule, the glass's valence edge passes over one filled level for every 20 anions, which in oxides usually puts it 0.2 to 0.7 eV under the highest, and with nitrogen can put it further. Its conduction edge passes over up to as many empty levels that are spread over fewer than ten atoms.", "run_times": ["r²SCAN and HSE06 on the channel's crystal (8 atoms): 8 s on 16 vCPUs (Intel Xeon).", "melt, quench and vibrations of the glass with PET-MAD, 6 runs (95 atoms): 831 to 1,087 s each on 4 vCPUs (Intel Xeon).", "r²SCAN relaxation of the glass in the DFT code, 6 runs (95 atoms): 222 to 723 s each on 16 vCPUs (AMD EPYC, Intel Xeon).", "levels of the glass in the DFT code, once with HSE06 and twice with dielectric-dependent PBE0, 6 runs (95 atoms): 248 to 465 s each on 16 vCPUs (AMD EPYC, Intel Xeon).", "melt and quench of the insulator on the channel with PET-MAD, 10 runs (265 atoms): 661 to 1,775 s each on 16 vCPUs (AMD EPYC, Intel Xeon).", "r²SCAN relaxation of the stack in the DFT code, 10 runs (361 atoms): 255 to 713 s each on 16 vCPUs (AMD EPYC, Intel Xeon)."]}